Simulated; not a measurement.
{"formula": "Y2ZnSe4", "space_group": "Fd-3m", "property": "vacancy", "of": {"defect": "Se vacancy", "charge": 0}, "method": {"name": "r²SCAN+rVV10 supercell, relaxed in a fixed cell", "program": "dft", "known_error": "In 25 pure metals the vacancy's energy was 0.3 eV from the measured one on average and up to 1.1 eV off, and five vacancies other than O's in compounds with a gap were 0.2 to 1.1 eV too low; no alloy or metallic compound was checked, and of magnetic compounds only two oxides, whose O vacancies were 0.3 and 0.9 eV too high."}, "notes": ["Only the neutral defect was calculated, though in a crystal with a gap a charged one may cost less.", "The remaining notes are on the crystal's structure and ground state.", "A real form can lie above another if it is made at high pressure or temperature. DFT can also misrank two forms, as r²SCAN puts rutile above anatase, and hcp Co above bcc."], "caution": "The crystal's structure or ground state is in some doubt; see the notes after the results.", "structure": {"origin_choice": 2, "cell": {"a": 11.412}, "sites": [["Y", "16c", 0, 0, 0], ["Zn", "8b", 0.375, 0.375, 0.375], ["Se", "32e", 0.2492, 0.2492, 0.2492]], "relaxed_in": "r²SCAN+rVV10", "starting_structure": "a calculated one from the Materials Project"}, "values": {"formation_energy_with_its_atom_put_in_its_element_eV": null, "element_as": null, "change_of_net_moment_muB": null}, "ground_state": {"method": "r²SCAN+rVV10", "program": "dft", "energy_above_hull_meV_per_atom": 47, "magnetic_order": "none"}, "notes_on_the_results": {"notes": ["Its energy isn't settled. The electrons or holes that it frees crowd the bands of so small a supercell, which can make its energy far too high. In a supercell of 70 atoms that repeats every 11.4 Å, the calculation gave 2.76 eV for the vacancy, against trigonal Se (space group P3_121). That is after 1.32 eV was taken off, by an estimate, for electrons or holes that crowd the bands. A lone vacancy's energy in this crystal may be very different, so nothing here counts as a value. A learned potential (PET-OMat) gave DFT its first guess.", "The remaining notes are on the crystal's structure and ground state.", "Another structure of this formula, one built by analogy with a form of Y₂ZnS₄, in space group Pnma, lies 24 meV per atom below the crystal.", "At its size, the gap in r²SCAN+rVV10 is typically 20 to 40% too narrow, by our tests, and can be under half the real one."]}, "run_times": {"this_property": ["The learned potential PET-OMat, relaxations of a supercell with a vacancy (69 atoms, 1 defect position): 42 s on 16 vCPUs (AMD EPYC).", "r²SCAN+rVV10 relaxation in a fixed cell, 7 runs (2×2×2 k-mesh): from 82 s (70 atoms, 5 steps) to 2.8 min (69 atoms, spin-polarised, 5 steps) on 16 vCPUs (AMD EPYC), summing to 14 min.", "r²SCAN+rVV10 single point, 8 runs (69 atoms): from 48 s (2×2×2 k-mesh) to 2.4 min (2×2×2 k-mesh, spin-polarised) on 16 vCPUs (AMD EPYC), summing to 13 min.", "r²SCAN+rVV10 single point, 2 runs (14 atoms): 12 s (40 k-points) and 20 s (120 k-points) on 4 vCPUs (AMD EPYC).", "Together these used 7.5 vCPU-hours.", "Its runs, timed or not, include those on the perfect crystal, but not any shared ones behind its element's energy."]}}